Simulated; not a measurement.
{"series": "On the (110) face of a rutile dioxide, a metal atom takes 1 CF₃COO", "what_changes": "the compound", "about": "These values are gathered from the members' own records, and the series may have further members that aren't given here. A pair of members is compared in the methods that have both. The methods disagree on it if two put it in opposite orders, each by more than any stated margin, and it's otherwise too close to tell if one is within that margin. Signs are counted likewise. A percentage is null where the mean size is within the margin. Agreement between methods doesn't show that they're right.", "quantities": [{"quantity": "the energy to take up the last ligand from its acid, in eV", "methods_and_checks": ["A model of a step in thermal atomic layer etching. Materials and reagents are varied systematically, so this pair needn't be a known or workable etch. Each value is the energy of its equation's right side less the left, so a large positive one is a very unfavourable step. What isn't in square brackets is a gas. Each gas is the one written molecule, though some would condense or form dimers, as those of Al and Ga do strongly. Plane-wave PAW DFT, with no zero-point terms. Learned potentials proposed the structures, r²SCAN+rVV10 converged them, and any other method is a single point on those. RPBE has no dispersion term, so can put a state that dispersion binds, as it does a large adsorbed molecule, far too high. This sort missed our check against whether acetylacetone etches oxide powders continuously, a little or not at all, which tests only an order. Over 9 cases, the energy of an atom's whole removal from one flat face in r²SCAN+rVV10 put 7 of 20 like pairs (35%) in the measured order, where the mark was 75% and chance gives 50%. So these energies alone don't tell which oxides an acid etches. No other acid was tested. Split afterwards, 4 of 6 pairs of one valence were right, but only 3 of the other 14. The likely reason is that these energies lack the entropy of the gas that is used up, and so favour a metal that takes more ligands. With two or more ligands on the atom, one search alone can miss a far lower form. "], "members": [{"member": "SnO₂", "note": "[surface] + CF₃COOH → [Sn with 1 CF₃COO, 1 H]. Its own record lists a doubt.", "r²SCAN+rVV10": -3.15, "HSE06-D3(BJ)": -3.02, "rev-vdW-DF2": -2.6, "RPBE": -1.61, "ωB97M-V": -3.26}, {"member": "TiO₂", "note": "[surface] + CF₃COOH → [Ti with 1 CF₃COO, 1 H]. Its own record lists a doubt.", "r²SCAN+rVV10": -2.3, "HSE06-D3(BJ)": -2.25, "rev-vdW-DF2": -1.95, "RPBE": -0.8, "ωB97M-V": -2.35}], "agreement": {"margin": 0.03, "all methods but RPBE": {"on_each_member's_sign": {"agree": 2, "disagree": 0}, "on_each_pair's_order": {"agree": 1, "disagree": 0}}, "all methods": {"on_each_member's_sign": {"agree": 2, "disagree": 0}, "on_each_pair's_order": {"agree": 1, "disagree": 0}}, "HSE06-D3(BJ) against r²SCAN+rVV10": {"on_each_member's_sign": {"agree": 2, "disagree": 0}, "on_each_pair's_order": {"agree": 1, "disagree": 0}, "mean_difference": 0.09, "mean_absolute_difference_as_percent_of_the_mean_size": 3.3, "mean_absolute_difference_in_changes_between_members_as_percent_of_their_mean_size": 9.4}, "rev-vdW-DF2 against r²SCAN+rVV10": {"on_each_member's_sign": {"agree": 2, "disagree": 0}, "on_each_pair's_order": {"agree": 1, "disagree": 0}, "mean_difference": 0.45, "mean_absolute_difference_as_percent_of_the_mean_size": 16.5, "mean_absolute_difference_in_changes_between_members_as_percent_of_their_mean_size": 23.5}, "ωB97M-V against r²SCAN+rVV10": {"on_each_member's_sign": {"agree": 2, "disagree": 0}, "on_each_pair's_order": {"agree": 1, "disagree": 0}, "mean_difference": -0.08, "mean_absolute_difference_as_percent_of_the_mean_size": 2.9, "mean_absolute_difference_in_changes_between_members_as_percent_of_their_mean_size": 7.1}, "RPBE against r²SCAN+rVV10": {"on_each_member's_sign": {"agree": 2, "disagree": 0}, "on_each_pair's_order": {"agree": 1, "disagree": 0}, "mean_difference": 1.52, "mean_absolute_difference_as_percent_of_the_mean_size": 55.8, "mean_absolute_difference_in_changes_between_members_as_percent_of_their_mean_size": 4.7}}}]}